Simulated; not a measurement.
{"formula": "Sr4PtTi3O12", "space_group": "P4/m", "property": "relaxed structure and formation energy", "method": {"name": "r²SCAN", "program": "dft", "known_error": "On oxides and halides in our tests, it missed measured formation enthalpies by 0.07 eV per atom and volumes by 1% on average. Its competing phases and elements may have used any of our builds. Put on one zero, their energies agreed within 0.13 meV per atom in nine of ten, but about one magnetic run in fifty ended in another state."}, "notes": ["A learned potential took the relaxation's first steps, and DFT finished it. No distortion of lower symmetry was looked for, except any that an order of spins or orbitals brings, so the crystal may be unstable against one.", "The values with spin–orbit coupling rest on a further run, with no atom moved. All the others leave it out.", "The hull is built from a list of measured and predicted phases of these elements, in the same method. Most of those were relaxed by a learned potential and then loosely by DFT, which in a few left the potential's cell as it was.", "In our tests the cohesive energies of 22 transition metals missed by 0.4 eV per atom on average, and a compound carries its elements' errors in proportion.", "A label such as Ti1 counts that element's sites, in the structure's order.", "The formation energy is relative to fcc Sr (ferromagnetic in r²SCAN, unlike the real metal; the moments lower that metal by about 8 meV per Sr atom), fcc Pt, ω-Ti (lower in r²SCAN than its usual form) and O₂ molecules.", "In our tests on compounds of Rh, Ir, Pd, Pt or Au with oxygen or a halogen, the gap in r²SCAN was typically 30 to 50% narrower than HSE06's, which may itself be too wide."], "caution": "Some of these results are doubtful; see the notes after them.", "structure": {"cell": {"a": 5.524, "c": 7.861}, "sites": [["Sr", "4i", 0, 0.5, 0.2533], ["Pt", "1a", 0, 0, 0], ["Ti", "1b", 0, 0, 0.5], ["Ti", "1c", 0.5, 0.5, 0], ["Ti", "1d", 0.5, 0.5, 0.5], ["O", "2g", 0, 0, 0.2536], ["O", "2h", 0.5, 0.5, 0.2508], ["O", "4j", 0.2194, 0.2879, 0], ["O", "4k", 0.2347, 0.7345, 0.5]], "relaxed_in": "r²SCAN", "before_relaxation": {"source": "a guess, made by putting other elements into another crystal's structure, and relaxing or resizing it with learned potentials", "space_group": "P-1", "cell": {"a": 5.528, "b": 5.545, "c": 7.828, "alpha": 90, "beta": 90.29, "gamma": 90.03}, "sites": [["Sr", "2i", 0.0049, 0.5005, 0.7468], ["Sr", "2i", 0.4956, 0.999, 0.2531], ["Pt", "1a", 0, 0, 0], ["Ti", "1b", 0, 0, 0.5], ["Ti", "1e", 0.5, 0.5, 0], ["Ti", "1h", 0.5, 0.5, 0.5], ["O", "2i", 0.0015, 0.0317, 0.7454], ["O", "2i", 0.2258, 0.2824, 0.0162], ["O", "2i", 0.2471, 0.7465, 0.5135], ["O", "2i", 0.2532, 0.2471, 0.4848], ["O", "2i", 0.2817, 0.7734, 0.9845], ["O", "2i", 0.4976, 0.4715, 0.7491]]}}, "values": {"formation_energy_eV_per_atom": -3.027, "energy_above_hull_meV_per_atom": 0, "cohesive_energy_eV_per_atom": 6.08, "band_gap_eV": 1.48, "density_g_per_cm3": 6.1, "volume_Å3_per_atom": 11.99, "magnetic_order": "none", "formation_energy_with_spin_orbit_eV_per_atom": -3.033, "band_gap_with_spin_orbit_eV": 1.43, "dimensions_of_bonding": 3, "is_polar": false, "nearest_neighbours_Å": {"Ti–O": 1.94, "Pt–O": 1.99, "Sr–O": 2.61}, "neighbours": {"Sr": "12 O at 2.61 to 2.98 Å [SrO₁₂ cuboctahedron]", "Pt": "6 O (2 at 1.99 and 4 at 2.00 Å) [PtO₆ octahedron]", "Ti1, Ti2 and Ti3": "6 O at 1.94 to 1.97 Å [TiO₆ octahedron]", "O1": "1 Ti at 1.94 Å, 1 Pt at 1.99 Å (Ti–O–Pt 180°) and 4 Sr at 2.76 Å", "O2 and O4": "2 Ti at 1.96 to 1.97 Å (173 to 180° apart) and 4 Sr at 2.67 to 2.84 Å", "O3": "1 Ti at 1.94 Å, 1 Pt at 2.00 Å (Ti–O–Pt 164°) and 4 Sr (2 at 2.61 and 2 at 2.98 Å)"}, "shortest_distances_of_other_pairs_Å": {"Sr–Ti": 3.37, "Sr–Pt": 3.4, "Sr–Sr": 3.88, "Pt–Ti": 3.91, "Ti–Ti": 3.91}, "lowest_mixture_of_other_formulas": [{"formula": "SrTiO3", "space_group": "I4/mcm", "share_of_atoms": 0.5, "formation_energy_eV_per_atom": -3.454, "structure_is_from": "the Materials Project"}, {"formula": "Sr2PtTiO6", "space_group": "P2_1/c", "share_of_atoms": 0.5, "formation_energy_eV_per_atom": -2.592, "structure_is_by_analogy": true}], "energy_above_that_mixture_meV_per_atom": -4}, "notes_on_the_results": {"notes": ["The crystal's relaxation began in space group P-1 with 20 atoms in the primitive cell, and ended within 0.03 Å of the higher symmetry of space group P4/m.", "Through its 12 O, Sr shares faces with 6 Sr, 2 Pt and 6 Ti, and corners with 12 Sr. Through its 6 O, Pt shares faces with 8 Sr, and corners with 6 Ti. Through its 6 O, Ti1 shares faces with 8 Sr, and corners with 2 Pt and 4 Ti (Ti–O–Ti 173°). Through its 6 O, Ti2 shares faces with 8 Sr, and corners with 4 Pt and 2 Ti (Ti–O–Ti 180°). Through its 6 O, Ti3 shares faces with 8 Sr, and corners with 6 Ti (Ti–O–Ti 173 to 180°).", "Another structure of this formula, one built by analogy with a form of Sr₄Ti₃IrO₁₂, in space group P-1, is level with the crystal, and has nearly the same volume.", "No moments survive from a start with parallel spins.", "Whether the band gap is direct is left open, since the calculated cell is nearly 4 copies of a smaller one, whose bands it folds together."]}, "run_times": {"relaxation_and_ground_state": ["The learned potential PET-MAD, first guess at the structure, which DFT may not use (20 atoms): 12 s on 4 vCPUs (Intel Xeon).", "r²SCAN single point (20 atoms, 36 k-points, spin-polarised): 7 s on 16 vCPUs (AMD EPYC).", "r²SCAN single point (20 atoms, 24 k-points): 15 s on 4 vCPUs (AMD EPYC).", "r²SCAN relaxation, 3 runs (20 atoms): from 13 s (36 k-points, 8 steps) to 16 s (36 k-points, 6 steps) on 16 vCPUs (AMD EPYC), summing to 43 s.", "r²SCAN single point with band energies, 2 runs (20 atoms, 36 k-points): 12 s (bands at 60 k-points) and 20 s (bands at 143 k-points) on 16 vCPUs (AMD EPYC).", "r²SCAN+SOC single point with band energies (20 atoms, 24 k-points, bands at 13 k-points): 16 s on 16 vCPUs (AMD EPYC).", "Together these used 28 vCPU-minutes."]}}